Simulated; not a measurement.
{"formula": "KScO2", "space_group": "R-3m", "property": "point defect", "of": {"defect": "K vacancy"}, "method": {"name": "HSE06 supercell at one k-point, with the atoms held where r²SCAN left them after a search in PBEsol, and corrected for its size", "program": "VASP 6.6.1, with our DFT code for the band gap and the permittivities, and pydefect 0.10.1 for the correction", "known_error": "This sort of defect wasn't checked systematically, but donors' levels deeper than 0.1 eV were 0.3 eV from measured ones on average, and anion vacancies' 0.5 eV; it binds localised holes less deeply than our study in r²SCAN, by up to 2 eV in the widest gaps."}, "notes": ["Charges from +1 to −1 were calculated, in a supercell of 64 atoms whose images lie 9.6 Å apart. There, at one mean-value k-point, away from Γ, VASP relaxed six defect structures with PBEsol, and then, with r²SCAN, the best at each charge that the defect held. A relaxation stops, often at its first step in the second functional, once it is predicted to gain under 4 meV more in the first or 8 meV in the second, and that gain is counted. One that runs out of steps may have up to 50 meV left. The size correction (after Kumagai and Oba) uses a static permittivity of 8.4 to 19.0 by axis.", "The remaining notes are on the crystal's structure and ground state.", "The gap in r²SCAN is typically 20 to 30% too narrow, by our tests."], "caution": "Some of these results are doubtful; see the notes after them.", "values": {"host_band_gap_eV": 5.36, "stable_charges": [0, -1], "further_charges_may_be_stable": true, "transition_levels": [{"charges": "0/-1", "above_valence_band_eV": null, "below_conduction_band_eV": null}]}, "structure": {"cell": {"a": 3.213, "c": 18.314}, "sites": [["K", "3a", 0, 0, 0], ["Sc", "3b", 0, 0, 0.5], ["O", "6c", 0, 0, 0.226]], "relaxed_in": "r²SCAN", "starting_structure": "a calculated one from the Materials Project"}, "ground_state": {"method": "r²SCAN", "program": "our DFT code", "energy_above_hull_meV_per_atom": 0, "magnetic_order": "none"}, "notes_on_the_results": {"notes": ["VASP then ran HSE06 on two of the defect's structures and on the perfect cell, with the atoms held. Those are the states that were stable in r²SCAN or might become so, and the hybrid hasn't tested any other charge. The valence-band top is the perfect cell's highest level, moved by r²SCAN's step from its k-point to the true top, and the gap of 5.4 eV is HSE06's by our DFT code.", "As the Fermi level rises through the gap, the defect's charge goes from 0 to −1. (0/−1) isn't settled: at a charge of 0, the study in r²SCAN, with self-interaction taken out, traps its hole, and the hybrid binds it less than that study does, and by under 0.6 eV if at all, on a structure from that study. It isn't known whether the defect can turn positive.", "Counting from the valence-band top, the study from r²SCAN's energies, in the same gap, has (0/−1) at 0.80 eV. That study's energy at a charge of 0 isn't plain r²SCAN's, whose self-interaction tends to spread a carrier. The trapped hole's energy is taken from its orbital, as calculated in the same structure without that carrier.", "At a charge of −1, its 6 nearest O (at first 2.70 Å away) move about 0.05 Å outwards, and its 6 nearest K (at first 3.21 Å away) move about 0.15 Å inwards.", "With self-interaction taken out, the study in r²SCAN traps a hole 0.80 eV from the valence-band top, at a charge of 0. Methods can differ by half an eV or more on such a carrier, even on one structure.", "These further numbers aren't settled. A state at a charge of 0 isn't counted, since a carrier is bound less than in r²SCAN with its self-interaction taken out. If it is counted, then by HSE06's own states, at 0 and −1, (0/−1) lies 0.45 eV above the valence-band top.", "No starting structure put a second hole into the first one's distortion, so a state with two may lie lower than any here, which would deepen its level or add one.", "HSE06 often makes so wide a gap too narrow, by a few tenths of an eV or, in the widest, by over 2 eV, so levels may lie further from one edge or both than is given, and one just inside the true gap may be missed."]}, "run_times": {"this_property": ["Our DFT code, r²SCAN single point (4 atoms, 196 k-points): 2 s on 4 vCPUs (AMD EPYC).", "Our DFT code, HSE06 single point with band energies (4 atoms, 100 k-points, bands at 4 k-points): 77 s on 16 vCPUs (Intel Xeon).", "Our DFT code, r²SCAN single point with band energies (4 atoms, 432 k-points, bands at 4 k-points): 4 s on 4 vCPUs (AMD EPYC).", "Our DFT code, r²SCAN DFPT Γ-point phonons, permittivity and Born charges with their ground state (4 atoms, 196 k-points, further k-points of its own for the field's response): 13 s on 4 vCPUs (AMD EPYC).", "pydefect, finite-size charge corrections, 9 runs: 2 to 3 s each on 4 vCPUs (AMD EPYC), summing to 19 s.", "Its runs, timed or not, include those on the perfect crystal, and the semilocal search for the defect's structures."]}}